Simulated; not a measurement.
{"formula": "CuRhF5", "space_group": "C2/c", "property": "relaxed structure and formation energy", "method": {"name": "r²SCAN+U+rVV10 (U = 3 eV on Cu)", "program": "dft", "known_error": "On oxides, oxysalts and halides of mono- and divalent Cu in our tests, each left out of the fit of its elements' energies, it missed measured formation enthalpies by 0.02 eV per atom on average. Its competing phases and elements may have used any of our builds. Put on one zero, their energies agreed within 0.13 meV per atom in nine of ten, but about one magnetic run in fifty ended in another state."}, "notes": ["A learned potential took the relaxation's first steps, and DFT finished it. No distortion of lower symmetry was looked for, except any that an order of spins or orbitals brings, so the crystal may be unstable against one.", "The hull is built from a list of measured and predicted phases of these elements, in the same method. Most of those were relaxed by a learned potential and then loosely by DFT, which in a few left the potential's cell as it was.", "The energies of the metals with a U, and of O₂, F₂ and Cl₂, each have a shift that is fitted to measured formation enthalpies.", "A label such as F1 counts that element's sites, in the structure's order.", "The formation energy is relative to Cu's fitted energy, fcc Rh and F₂'s fitted energy.", "Our list of phases has no other structure of this formula, so none was compared.", "In our tests on five chlorides and bromides, the gap in r²SCAN with a U was up to 1.5 eV too narrow. We have tested no fluoride, whose gap may be several eV too narrow.", "r²SCAN+U+rVV10 can choose the wrong magnetic order, or give one to a crystal that really has none.", "Where Cu is beyond divalent, the gap and the moments can be false: r²SCAN with a U gave both to LaCuO₃, whose films are paramagnetic metals (Wang et al., arXiv:2504.07369, 2025)."], "caution": "Some of these results are doubtful; see the notes after them.", "structure": {"cell": {"a": 5.656, "b": 8.923, "c": 7.09, "beta": 105.01}, "sites": [["Cu", "4e", 0, 0.46, 0.25], ["Rh", "4a", 0, 0, 0], ["F", "4e", 0, 0.097, 0.25], ["F", "8f", 0.1712, 0.4051, 0.953], ["F", "8f", 0.2161, 0.1597, 0.6439]], "relaxed_in": "r²SCAN+U+rVV10 (U = 3 eV on Cu)", "before_relaxation": {"source": "a calculated one from the Alexandria database", "space_group": "C2/c", "cell": {"a": 5.966, "b": 9.735, "c": 7.347, "beta": 108.03}, "sites": [["Cu", "4e", 0, 0.4673, 0.25], ["Rh", "4a", 0, 0, 0], ["F", "4e", 0, 0.083, 0.25], ["F", "8f", 0.1849, 0.4075, 0.9488], ["F", "8f", 0.2259, 0.1478, 0.6342]]}}, "values": {"formation_energy_eV_per_atom": -1.706, "energy_above_hull_meV_per_atom": 134, "band_gap_eV": 1.08, "gap_is_direct": false, "least_direct_gap_eV": 1.11, "density_g_per_cm3": 5.03, "volume_Å3_per_atom": 12.34, "magnetic_order": "ferromagnetic", "kind_of_order_is_decided_in_this_method": false, "net_moment_μB_per_formula_unit": 1.0, "dimensions_of_bonding": 2, "is_polar": false, "nearest_neighbours_Å": {"Cu–F": 1.91, "Rh–F": 1.97}, "neighbours": {"Cu": "6 F (2 at 1.91, 2 at 1.93 and 2 at 2.58 Å) [2 more F at 3.08 Å]", "Rh": "6 F (2 at 1.97, 2 at 1.98 and 2 at 1.99 Å) [RhF₆ octahedron, angles 78 to 102°]", "F1": "2 Rh at 1.97 Å (128° apart)", "F2": "2 Cu at 1.93 and 2.58 Å and 1 Rh at 1.99 Å", "F3": "1 Cu at 1.91 Å and 1 Rh at 1.98 Å (Cu–F–Rh 98°)"}, "shortest_distances_of_other_pairs_Å": {"Cu–Rh": 2.94, "Rh–Rh": 3.54, "Cu–Cu": 3.62}, "lowest_mixture_of_other_formulas": [{"formula": "RhF3", "space_group": "R-3c", "share_of_atoms": 0.571, "formation_energy_eV_per_atom": -1.811, "structure_is_from": "the Materials Project"}, {"formula": "CuF2", "space_group": "P2_1/c", "share_of_atoms": 0.429, "formation_energy_eV_per_atom": -1.88, "structure_is_from": "the Materials Project"}], "energy_above_that_mixture_meV_per_atom": 134}, "notes_on_the_results": {"notes": ["Another state ties with parallel spins, which are shown by convention.", "The lowest orders that were compared lie within 1 meV per magnetic atom of each other, so in this method the crystal would order only below about 10 K, if at all, unless other pairs of spins couple more strongly.", "Through its 6 F, Cu shares edges with 2 Cu and 2 Rh, and corners with 2 Rh. Through its 6 F, Rh shares edges with 2 Cu, and corners with 2 Cu and 2 Rh (Rh–F–Rh 128°).", "The strongest bonds, judged by their lengths, form layers, and the shortest contact between those is F–F at 2.69 Å.", "The magnetic order is undecided, since the lowest states are too close to rank with confidence.", "Occupations of the d shells' natural orbitals, out of 1 for each spin, with U = 3 eV on Cu: Cu, majority 1.00, 0.99 × 4 and minority 1.00 × 3, 0.99, 0.21.", "The electrons with a U may settle in several states, and this is the lowest that a search found in this cell.", "The band gap is indirect, from a point near k = (0.54, 0.11, −0.01) to a point near k = (0.22, 0.99, −0.17). Both edges of the gap belong to the minority spin. The least direct gap within one spin lies at a point near k = (0.28, 1, −0.03). Here k is in the reciprocal axes of the conventional cell."]}, "run_times": {"relaxation_and_ground_state": ["The learned potential PET-MAD, first guess at the structure, which DFT may not use (14 atoms): 13 s on 4 vCPUs (AMD EPYC).", "r²SCAN+U+rVV10 single point, 10 runs (14 atoms): from 10 s (63 k-points, light settings) to 23 s (63 k-points, spin-polarised, light settings) on 4 vCPUs (AMD EPYC), summing to 2.6 min.", "r²SCAN+U+rVV10 single point, 15 runs (spin-polarised, light settings): from 8 s (28 atoms, 36 k-points) to 30 s (28 atoms, 90 k-points) on 16 vCPUs (AMD EPYC), summing to 4.0 min.", "r²SCAN+U+rVV10 search for the lowest filling of the orbitals, 2 runs (14 atoms, 18 k-points, spin-polarised, light settings): 17 to 94 s each on 4 vCPUs (AMD EPYC).", "r²SCAN+U+rVV10 relaxation, 4 runs (spin-polarised): from 19 s (14 atoms, 245 k-points, 2 steps) to 58 s (28 atoms, 120 k-points, 2 steps) on 16 vCPUs (AMD EPYC), summing to 2.0 min.", "r²SCAN+U+rVV10 single point with band energies, 2 runs (14 atoms, 240 k-points, spin-polarised): 16 s (bands at 109 k-points) and 16 s (bands at 48 k-points) on 16 vCPUs (AMD EPYC).", "Together these used 2.1 vCPU-hours."]}}